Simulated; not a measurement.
{"fragment": "CHC", "formula": "C2H", "face": "NiSi(111)", "about": "Part of a network of reactions for the thermal atomic layer deposition of NiSi on itself. The slab was cut from the crystal at rev-vdW-DF2's lattice (a = 5.156, b = 3.364, c = 5.600 Å), and is 8.2 Å thick, with its lowest 57% of atoms held and Ni and Si outermost. In rev-vdW-DF2 it had the lowest surface energy, by only 1 to 3%, of 39 endings of 9 low-index faces that aren't polar, each in its smallest cell, at chemical potentials midway between those of the film's equilibria with its two neighbouring solids. In rev-vdW-DF2's tests of this slab with Cl, CO and an adatom, a finer k-mesh than the energies' moved an energy of adsorption by up to 0.01 eV (0.8%), a wider cell (where the site was the same) by 0.009 eV (0.7%), and more held layers by 0.03 eV (2.3%), where the percentages are of those energies' mean size.", "method": "Plane-wave PAW DFT. rev-vdW-DF2 made the structures and vibrations, from starts that learned potentials proposed, and r²SCAN+rVV10, optB88-vdW and RPBE are single points on those structures. optB88-vdW is close kin to rev-vdW-DF2, so their agreement shows little, and RPBE has no dispersion, so it binds large fragments too weakly. A star marks what is adsorbed. Each fragment is alone in its cell on a clean face, where a film that grows is crowded and rough. Energies are electronic, with no zero-point energy unless they say so. The slab is Ni42Si48, with its lowest 51 atoms held, in a cell of 1.16 nm² by 22.5 Å, with a dipole correction. Its k-mesh is 2×2 shifted for structures and 3×3 shifted for energies, which are extrapolated from a Gaussian smearing of 0.2 eV. Each energy had a search for lower electronic states. rev-vdW-DF2's also tested for a magnet, and the other methods have spin only where it found one. Free molecules and solids were relaxed in rev-vdW-DF2 too, in cells and meshes of their own, and each method has one cutoff for them and the slab. Atoms count as bonded within 1.22 times the sum of their covalent radii plus 0.1 Å, and hollows of different stacking aren't told apart. Wavenumbers are with the slab held still, so by the reduced mass the stretch of a bond to one of its atoms is too low, by up to about half where that atom is much the lighter.", "search": "The learned potential PET-MAD relaxed 40 starts, which were made by docking it at random sites. It then tried 16 changes to the lowest. Another learned potential relaxed 48 more starts. DFT relaxed 5 of the proposed structures.", "known_errors": ["Against 9 binding energies of H, O and small molecules on Ru, Rh and Ir, derived from measurements, the mean absolute error was 0.33 eV (29% of the mean size) in rev-vdW-DF2, 0.49 (43%) in r²SCAN+rVV10, 0.33 (29%) in optB88-vdW and 0.29 (25%) in RPBE. In rev-vdW-DF2, all of them were too strong. RPBE's error is mostly that of NH₃ and two alkanes, which it binds too weakly or not at all. In rev-vdW-DF2, 7 differences between them of over 0.2 eV (0.61 on average) were 25% off, and 100% had the right sign. So rev-vdW-DF2 missed our pass mark (0.2 eV and 25%, with differences under 50% off and 85% right in sign). Trends between faces are barely tested. No measured case had a halogen, a precursor or a large ligand, or was on Mo or a compound.", "A random 75 early fragments were searched again, about three times as hard and from another seed. In rev-vdW-DF2 that found a state over 0.1 eV lower (3% of a mean formation energy) in 6 of them, by at most 0.8 eV. The larger ones among them had had about 50 to 65 starts on PET-MAD, where later ones have 112."], "formation_energy_eV": {"reaction": "2 CH4(g) → CHC* + 3.5 H2(g)", "rev-vdW-DF2": 3.0, "r²SCAN+rVV10": 3.21, "optB88-vdW": 3.02, "RPBE": 3.65, "range": "0.65 eV, 20% of their mean size (0.21 eV without RPBE)", "signs": "agree"}, "in_rev-vdW-DF2": {"bonded": "C to 1 Ni and 2 Si; C to 1 Ni and 1 Si", "bonds_to_the_slab_Å": {"C1–Si(s)": [1.87, 1.91], "C1–Ni(s)": [2.24], "C2–Si(s)": [1.91], "C2–Ni(s)": [2.08]}, "own_bonds_Å": {"C1–C2": 1.41, "C2–H3": 1.1}, "bader_charge_e": -2.06, "bader_charges_e": {"C1": -1.37, "C2": -0.76, "H3": 0.07}, "work_function_eV": {"clean": 4.92, "with_it": 4.83}, "d_band_centre_of_the_bonded_atoms_when_clean_eV": -1.9, "largest_move_of_a_slab_atom_Å": 0.66, "wavenumbers_cm-1": "316 399 438 538 600 717 1056 1234 3016", "poses_and_their_eV_above_it_on_the_structures_mesh": [["C to 1 Ni and 2 Si; C to 1 Ni and 1 Si", 0.0], ["C to 1 Ni and 2 Si; C to 1 Ni and 1 Si", 0.11], ["C to 1 Ni and 2 Si; C to 2 Si", 0.15], ["C to 1 Ni and 2 Si; C to 1 Ni and 1 Si", 0.16], ["C to 1 Ni and 1 Si (×2)", 0.34]], "structure_Å": "C1 0.00 0.00 0.56; C2 -1.08 -0.78 1.01; H3 -1.69 -0.56 1.90; Ni(s) -1.91 0.26 -0.58; Si(s) 0.07 1.68 -0.27; Si(s) 1.46 -0.82 -0.35; Si(s) -1.32 -2.24 -0.19"}, "run_times": ["a search for a fragment's poses with the learned potential PET-MAD (93 atoms): 134 s on 16 vCPUs (AMD EPYC).", "relaxations with a learned potential, and not DFT (93 atoms): 7 s on one shared H100.", "rev-vdW-DF2 relaxation of a slab, 6 runs (90 to 93 atoms): 40 to 69 s each on 16 vCPUs (AMD EPYC).", "rev-vdW-DF2 single point on a slab, with a search for lower electronic states, 3 runs (90 to 93 atoms): 17 to 251 s each on 16 vCPUs (AMD EPYC).", "r²SCAN+rVV10 single point on a slab, with a search for lower electronic states, 2 runs (90 to 93 atoms): 106 to 117 s each on 16 vCPUs (AMD EPYC).", "optB88-vdW single point on a slab, with a search for lower electronic states, 2 runs (90 to 93 atoms): 37 to 44 s each on 16 vCPUs (AMD EPYC).", "RPBE single point on a slab, with a search for lower electronic states, 2 runs (90 to 93 atoms): 27 to 30 s each on 16 vCPUs (AMD EPYC).", "rev-vdW-DF2 force constants of an adsorbate by finite differences in the DFT code (93 atoms): 209 s on 16 vCPUs (AMD EPYC)."]}